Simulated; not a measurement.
{"formula": "MgAgZn2", "space_group": "I-4m2", "property": "relaxed structure and formation energy", "method": {"name": "r²SCAN", "program": "dft", "known_error": "On alloys and other crystals with few anions or none in our tests, it missed measured formation enthalpies by 0.05 eV per atom and volumes by 1.5% on average. Its competing phases and elements may have used any of our builds. Put on one zero, their energies agreed within 0.13 meV per atom in nine of ten, but about one magnetic run in fifty ended in another state."}, "notes": ["A learned potential took the relaxation's first steps, and DFT finished it. No distortion of lower symmetry was looked for, except any that an order of spins or orbitals brings, so the crystal may be unstable against one.", "The hull is built from a list of measured and predicted phases of these elements, in the same method. Most of those were relaxed by a learned potential and then loosely by DFT, which in a few left the potential's cell as it was.", "In our tests the cohesive energies of 22 transition metals missed by 0.4 eV per atom on average, and a compound carries its elements' errors in proportion.", "The states at the Fermi level are averaged over about 0.1 eV.", "A label such as Zn1 counts that element's sites, in the structure's order.", "The formation energy is relative to hcp Mg, fcc Ag and hcp Zn."], "structure": {"cell": {"a": 4.179, "c": 7.357}, "sites": [["Mg", "2a", 0, 0, 0], ["Ag", "2c", 0, 0.5, 0.25], ["Zn", "2b", 0, 0, 0.5], ["Zn", "2d", 0, 0.5, 0.75]], "relaxed_in": "r²SCAN", "before_relaxation": {"source": "a calculated one from the Alexandria database", "space_group": "I-4m2", "cell": {"a": 4.178, "c": 7.676}, "sites": [["Mg", "2a", 0, 0, 0], ["Ag", "2c", 0, 0.5, 0.25], ["Zn", "2b", 0, 0, 0.5], ["Zn", "2d", 0, 0.5, 0.75]]}}, "values": {"formation_energy_eV_per_atom": -0.067, "energy_above_hull_meV_per_atom": 78, "cohesive_energy_eV_per_atom": 1.95, "band_gap_eV": 0.0, "states_at_fermi_level_per_eV_per_atom": 0.22, "unenhanced_sommerfeld_coefficient_mJ_per_K2_per_mol_of_atoms": 0.52, "density_g_per_cm3": 6.8, "volume_Å3_per_atom": 16.06, "magnetic_order": "none", "dimensions_of_bonding": 3, "is_polar": false, "nearest_neighbours_Å": {"Ag–Zn": 2.78, "Mg–Ag": 2.78, "Mg–Zn": 2.78}, "neighbours": {"Mg": "4 Ag at 2.78 Å and 8 Zn (4 at 2.78 and 4 at 2.95 Å) [cuboctahedron]", "Ag": "4 Mg at 2.78 Å and 8 Zn (4 at 2.78 and 4 at 2.95 Å) [cuboctahedron]", "Zn1": "4 Ag at 2.78 Å, 4 Zn at 2.78 Å and 4 Mg at 2.95 Å [cuboctahedron]", "Zn2": "4 Mg at 2.78 Å, 4 Zn at 2.78 Å and 4 Ag at 2.95 Å [cuboctahedron]"}, "lowest_mixture_of_other_formulas": [{"formula": "Mg2AgZn3", "space_group": "R-3m", "share_of_atoms": 0.692, "formation_energy_eV_per_atom": -0.176, "structure_is_from": "Alexandria"}, {"formula": "Ag6Zn7", "space_group": "R-3m", "share_of_atoms": 0.25, "formation_energy_eV_per_atom": -0.052, "structure_is_from": "Alexandria"}, {"formula": "MgAgZn", "space_group": "Imma", "share_of_atoms": 0.058, "formation_energy_eV_per_atom": -0.17, "structure_is_by_analogy": true}], "energy_above_that_mixture_meV_per_atom": 78}, "notes_on_the_results": {"notes": ["Another structure of this formula, one from OQMD in space group Pmmn, lies 36 meV per atom below the crystal. That structure has a formation energy of −0.103 eV per atom and 16.0 Å³ per atom, and is listed with 8 atoms in its primitive cell. On its own mesh of k-points, that structure's gap is zero in r²SCAN.", "No lower state came from starting with parallel spins."]}, "run_times": {"relaxation_and_ground_state": ["The learned potential PET-MAD, first guess at the structure, which DFT may not use (4 atoms): 11 s on 4 vCPUs (AMD EPYC).", "r²SCAN single point, 4 runs (4 atoms): from 6 s (600 k-points, light settings) to 9 s (600 k-points, spin-polarised, light settings) on 4 vCPUs (Intel Xeon), summing to 30 s.", "r²SCAN relaxation (4 atoms, 600 k-points, 6 steps): 15 s on 4 vCPUs (Intel Xeon).", "r²SCAN relaxation (4 atoms, 3,456 k-points, 29 steps): 72 s on 16 vCPUs (Intel Xeon).", "r²SCAN single point with band energies (4 atoms, 800 k-points, bands at 301 k-points): 15 s on 4 vCPUs (Intel Xeon).", "Together these used 24 vCPU-minutes."]}}